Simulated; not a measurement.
{"formula": "C10H11NO2S", "space_group": "P-1", "property": "spin–orbit splittings at the band edges", "method": {"name": "r²SCAN with spin–orbit coupling", "program": "dft", "known_error": "In our tests on 11 semiconductors with no atom heavier than tellurium, r²SCAN's split-off energies were typically 5% under the measured ones (in Carrier and Wei, arXiv:cond-mat/0403409), while its gaps are usually too narrow, and its spin splittings have had only one test against measurement (Sakano et al., arXiv:1205.3005)."}, "notes": ["The bands, and so the gap, were made self-consistent with spin–orbit coupling, with no atom moved.", "The crystal has an inversion, which with time reversal keeps every level twofold, so no band's spins are split.", "Coordinates of k are in the reciprocal axes of the conventional cell.", "The remaining notes are on the crystal's structure and ground state.", "In a crystal of molecules, the gap in r²SCAN+rVV10 was typically 35 to 45% narrower than by G₀W₀ in our tests."], "values": {"r²SCAN_gap_without_the_coupling_eV": 2.7, "r²SCAN_gap_with_the_coupling_eV": 2.7, "valence_top_at": "zone-boundary point k = (0, 0.5, −0.5)", "conduction_bottom_at": "zone-boundary point k = (0.5, 0, 0)", "valence_spin_splitting_meV": 0, "valence_spin_splitting_coefficient_α_eV_Å": 0, "conduction_spin_splitting_meV": 0, "conduction_spin_splitting_coefficient_α_eV_Å": 0}, "structure": {"cell": {"a": 5.477, "b": 7.733, "c": 11.869, "alpha": 98.2, "beta": 102.45, "gamma": 99.01}, "sites": [["C", "2i", 0.005, 0.2467, 0.4905], ["C", "2i", 0.0414, 0.841, 0.6336], ["C", "2i", 0.1088, 0.4295, 0.7234], ["C", "2i", 0.1216, 0.6915, 0.3275], ["C", "2i", 0.1729, 0.7805, 0.4419], ["C", "2i", 0.2351, 0.3649, 0.5426], ["C", "2i", 0.2718, 0.1748, 0.0632], ["C", "2i", 0.2918, 0.9643, 0.6904], ["C", "2i", 0.2896, 0.4568, 0.6567], ["C", "2i", 0.3295, 0.6332, 0.9139], ["H", "2i", -0.0024, 0.4649, 0.8785], ["H", "2i", 0.1532, 0.1467, 0.1235], ["H", "2i", 0.1768, 0.2366, 0.9937], ["H", "2i", 0.2613, 0.7137, 0.2763], ["H", "2i", 0.2999, 0.0122, 0.7822], ["H", "2i", 0.3103, 0.0788, 0.6461], ["H", "2i", 0.3543, 0.8706, 0.479], ["H", "2i", 0.328, 0.0542, 0.0263], ["H", "2i", 0.3727, 0.3837, 0.4901], ["H", "2i", 0.4528, 0.8989, 0.6841], ["H", "2i", 0.469, 0.5485, 0.6927], ["O", "2i", 0.1226, 0.1872, 0.3119], ["O", "2i", 0.4934, 0.2987, 0.1355], ["N", "2i", 0.138, 0.5115, 0.8394], ["S", "2i", 0.3333, 0.6916, 0.0556]], "relaxed_in": "r²SCAN+rVV10", "starting_structure": "a measured one from the Crystallography Open Database"}, "ground_state": {"method": "r²SCAN+rVV10", "program": "dft", "energy_above_hull_meV_per_atom": 191, "magnetic_order": "none"}, "notes_on_the_results": {"notes": ["Without the coupling, neither edge is a threefold level that lies clear of the other bands, so no split-off energy is given."]}, "run_times": {"this_property": ["r²SCAN single point, 2 runs (50 atoms): 3 s (24 k-points) and 24 s (96 k-points) on 16 vCPUs.", "r²SCAN single point with band energies, 3 runs (50 atoms, 24 k-points): from 8 s (bands at 74 k-points) to 11 s (bands at 109 k-points) on 16 vCPUs, summing to 27 s.", "r²SCAN+SOC single point with band energies (50 atoms, 24 k-points, with a search for the band edges over many further k-points): 17 s on 16 vCPUs (AMD EPYC).", "Together these used 19 vCPU-minutes."]}}